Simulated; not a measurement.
{"material": "amorphous Sc₀.₇Sn₀.₃O₁.₆₅ on Si", "family": "amorphous insulators on silicon, germanium and other cubic channels", "design": {"channel": "Si", "host": "Sc", "guest": "Sn", "share": 0.3, "nitrogen": 0}, "what": "band alignment of amorphous Sc₀.₇Sn₀.₃O₁.₆₅ and Si(001), as the mean of 9 stacks", "method": "A stack is periodic, with two abrupt interfaces on Si(001), and has no native oxide, interlayer or hydrogen. No fixed charge is added. The insulator has just enough extra anions to take the electrons of the faces' cut bonds. The insulator was melted and quenched between the faces by the learned potential PET-MAD, with every mass set to 25 u, under restraints that keep the channel whole, its back bonds free of anions, the anions apart and the film unpolarised. Then r²SCAN relaxed it for up to about eight steps at one k-point, with the channel's inner planes held, and lined up the two sides by the potentials at their atoms. The insulator's edges are medians over 6 cells of the glass alone, which PET-MAD quenched and r²SCAN relaxed. They are from PBE0 with 1/ε∞ of exact exchange, in one snapshot of PET-MAD's zero-point and 300 K vibrations. The channel's edges are HSE06's at r²SCAN's lattice, with the valence edge raised as spin–orbit coupling raises r²SCAN's. The code is our DFT code, but for the channel's lattice and spin–orbit shift and the glass's ε∞, which are VASP's. VASP is version 6.6.1, in our patched build r9 for the channel, and our patched build r10 for the permittivity. Stacks and cells of the glass are tested by their structures, with limits of our own, and those that fail are left out of the means. A stack fails if no chain of bonds leads through its insulator, if it holds a molecule of N₂, or if it partly crystallised. A cell of the glass fails for either of the last two reasons, and also counts as partly crystallised if neighbouring cations' bond-order vectors q₆ overlap by over 0.5 on average. One with a bond between two anions is also run in r²SCAN on 2×2×2 k-points, and fails unless it has a gap of at least 0.5 eV there. Any that fail several tests are counted under only one. The method's own check against measurements was made without these tests. PET-MAD gives forces in two ways, as the gradient of its energy and by a quicker direct prediction, which needn't agree with it. The glass alone was quenched with the gradient. The stacks, and the glasses in the method's own check against measurements, were quenched with the direct forces. On average, the middles of the stacks' films are 91% as dense as the glass. In 9 of the 9 stacks that count, a cation is bonded to only a few of the film's anions, all on one side, and so may be reduced. In 5 of the 9 stacks that count, the potential bends inside the channel as if that had lost electrons to the film. The optical permittivity is from r²SCAN in VASP.", "check_against_measurements": {"summary": "This method failed its check, against internal photoemission from one group on 12 channels and photoemission from seven groups on silicon. Between channels, a change in the insulator's conduction edge over the channel's valence edge was 0.68 eV off (root mean square), where 0.5 was allowed and predicting no change gives 0.70. A change of insulator was 0.69 eV off for electrons, against 0.64, and 0.87 for holes, against 0.92. Without silica, both were about twice as far off as predicting no change. Against internal photoemission, the conduction edges of insulators other than silica lay 0.5 eV too low on silicon, on average, and 0.5 eV too high on germanium. Barriers for holes were 0.7 eV too high on average, and Al₂O₃'s and HfO₂'s on silicon 0.9 to 2.3 eV too high. Nine of the alloy channels weren't compared, SiGe among them. The channel's gap, which the barrier for electrons subtracts, is unchecked, as are the density, the permittivity and the bonds.", "properties": {}}, "caveats": ["The potential feels no long-range field, and it sets where the ions near the interface end up, and so the interface's dipole. Melting eight pairs again in r²SCAN moved their mean barriers by up to 0.7 eV, and the standard errors leave that out.", "A stack has a gap if r²SCAN gives it over 0.3 eV at its one k-point. The others are averaged in, and the mean is unsound if they are the majority.", "By our own rule, a cell is partly crystallised if its cations' strongest Bragg peak is over half a perfect crystal's. Glassy ones have 0.15 to 0.4 of it, and some lie between.", "The hybrid's gaps of these glasses can miss those of real films by about 2 eV either way. Silica's is 9.9 eV against a measured 8.9 (Afanas'ev and Stesmans, 2000)."], "percent_of_stacks_with_a_gap": 22.222, "channel_gap_ev": 1.117, "values": {"electron_barrier_ev": null, "hole_barrier_ev": null, "insulator_gap_ev": 4.77, "density_g_cm3": 4.6, "optical_permittivity": 4.07}, "standard_errors_of_sampling": {"electron_barrier_ev": null, "hole_barrier_ev": null, "insulator_gap_ev": 0.127, "density_g_cm3": 0.052, "optical_permittivity": 0.053}, "standard_deviation_between_stacks_ev": null, "with_the_glass_edges_from": {"r2scan": {"electron_barrier_ev": null, "hole_barrier_ev": null}, "hse06": {"electron_barrier_ev": null, "hole_barrier_ev": null}, "dielectric_dependent_pbe0_at_rest": {"electron_barrier_ev": null, "hole_barrier_ev": null}}, "tests_of_the_structures": {"stacks": {"calculated": 10, "passed": 9, "partly_crystallised": 1}, "cells_of_the_glass": {"calculated": 6, "passed": 6}}, "definitions": "The barrier for holes is the channel's valence edge less the insulator's, and that for electrons is the insulator's conduction edge less the channel's. By our own rule, the glass's valence edge passes over one filled level for every 20 anions, which in oxides usually puts it 0.2 to 0.7 eV under the highest, and with nitrogen can put it further. Its conduction edge passes over up to as many empty levels that are spread over fewer than ten atoms.", "notes_on_the_results": {"why_null": "Most of this design's stacks have no gap, so charge can cross their interfaces and pin the line-up. The mean barriers are left null, as are those of each stack with no gap. Values of electron_barrier_ev, hole_barrier_ev and standard_deviation_between_stacks_ev that aren't known to be sound are left out."}, "run_times": ["r²SCAN and HSE06 on the channel's crystal in our DFT code (8 atoms): 26 s on 16 vCPUs (Intel Xeon).", "melt and quench of the insulator on the channel with PET-MAD, 10 runs (218 atoms): 755 to 2,742 s each on 16 vCPUs (AMD EPYC, Intel Xeon).", "r²SCAN relaxation of the stack in our DFT code, 10 runs (218 atoms): 132 to 396 s each on 16 vCPUs (AMD EPYC, Intel Xeon).", "melt, quench and vibrations of the glass with PET-MAD, on its energy's gradient, 6 runs (106 atoms): 4,299 to 4,426 s each on 4 vCPUs (AMD EPYC).", "r²SCAN relaxation of the glass in our DFT code, 6 runs (106 atoms): 90 to 235 s each on 16 vCPUs (AMD EPYC).", "levels of the glass in our DFT code, once with HSE06 and twice with dielectric-dependent PBE0, 6 runs (106 atoms): 251 to 629 s each on 16 vCPUs (AMD EPYC, Intel Xeon)."]}